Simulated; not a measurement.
{"formula": "HgNO2", "space_group": "P2_1/c", "property": "lattice thermal conductivity", "of": {"temperature_K": 300}, "method": {"name": "the phonons' Boltzmann equation by relaxation times, with three-phonon and isotope scattering, and wave-like tunnelling between branches, on forces from r²SCAN+rVV10", "program": "The DFT code and phono3py 4.13, with our own scripts for the force constants", "known_error": "In our tests near 300 K, some in PBEsol, crystals that were too anharmonic for this method or had imaginary modes came out at 0.3 to 4 times the measured value."}, "notes": ["The crystal is taken as perfectly ordered, and any mixing of its elements on one kind of site, as in a solid solution, would usually lower the conductivity, and greatly if their masses differ widely.", "Wavevectors q are in the reciprocal axes of the conventional cell.", "The values leave out spin–orbit coupling.", "The remaining notes are on the crystal's structure and ground state.", "In a crystal of molecules, the gap in r²SCAN+rVV10 was typically 35 to 45% narrower than by G₀W₀ in our tests."], "caution": "Some of these results are doubtful; see the notes after them.", "values": {"conductivity_W_per_m_K": null}, "structure": {"cell": {"a": 4.144, "b": 10.736, "c": 6.094, "beta": 108.64}, "sites": [["Hg", "4e", 0.1505, 0.0844, 0.1447], ["N", "4e", 0.3143, 0.711, -0.0022], ["O", "4e", 0.2302, 0.6064, 0.0411], ["O", "4e", 0.3845, 0.2434, 0.3884]], "relaxed_in": "r²SCAN+rVV10", "starting_structure": "a calculated one from the Materials Project"}, "ground_state": {"method": "r²SCAN+rVV10", "program": "dft", "energy_above_hull_meV_per_atom": 147, "magnetic_order": "none"}, "notes_on_the_results": {"notes": ["The conductivity isn't settled, since the fitted force constants give imaginary phonons, among them a long sound wave of 4i cm⁻¹ at q = (1/11, 0, −1/7) (in the Brillouin zone of P2_1/c), with 82% of its kinetic energy on Hg and 13% on O, which may be the fit's error or a real instability.", "With the imaginary modes simply left out, phono3py gives 0.66 W/(m K) at 300 K, as a mean over directions, with principal values from 0.45 to 0.77. That is by relaxation times and tunnelling, and without four-phonon scattering. It may be far off, and counts as no value. In our test in DFT, five real crystals with modes of up to 110i cm⁻¹ came out at 0.3 to 1.9 times their measured conductivities.", "A separate calculation of its harmonic spectrum, by frozen waves, found no imaginary mode at its own wavevectors."]}, "run_times": {"this_property": ["Drawing of randomly displaced supercells: 2 s on 4 vCPUs (AMD EPYC).", "r²SCAN+rVV10 single point, 76 runs: from 5 s (80 atoms, 2 k-points) to 26 s (80 atoms, 2×2×2 k-mesh) on 16 vCPUs, summing to 16 min.", "r²SCAN+rVV10 single point, 14 runs: from 21 s (64 atoms, 2 k-points) to 41 s (48 atoms, 4 k-points) on 4 vCPUs (Intel Xeon), summing to 7.7 min.", "r²SCAN DFPT permittivity and Born charges with their ground state (16 atoms, 72 k-points, further k-points of its own for the field's response): 37 s on 16 vCPUs (Intel Xeon).", "phono3py, harmonic phonons, after a fit of force constants to given forces (16 atoms, 495 q-points): 87 s on 16 vCPUs (AMD EPYC).", "phono3py, phonon Boltzmann transport by relaxation times with three-phonon scattering, after a fit of force constants to given forces (16 atoms, 495 q-points): 3.4 min on 16 vCPUs (AMD EPYC).", "Together these used 6.4 vCPU-hours."]}}